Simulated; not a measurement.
{"fragment": "CH3CH(CH3)C(CH3)CH3", "formula": "C6H13", "face": "Ru(10-11)", "about": "Part of a network of reactions for the thermal atomic layer deposition of Ru on itself. The slab was cut from the crystal at rev-vdW-DF2's lattice (a = 2.711, c = 4.276 Å), and is 6.5 Å thick, with its lowest 50% of atoms held. In rev-vdW-DF2 its surface energy is 10% above that of the lowest face that was tried, (0001). In rev-vdW-DF2's tests of this slab with Cl, CO and an adatom, a finer k-mesh than the energies' moved an energy of adsorption by up to 0.02 eV (1.0%), a wider cell (where the site was the same) by 0.008 eV (0.4%), and more held layers by 0.09 eV (4.8%), where the percentages are of those energies' mean size.", "method": "Plane-wave PAW DFT. rev-vdW-DF2 made the structures and vibrations, from starts that learned potentials proposed, and r²SCAN+rVV10, optB88-vdW and RPBE are single points on those structures. optB88-vdW is close kin to rev-vdW-DF2, so their agreement shows little, and RPBE has no dispersion, so it binds large fragments too weakly. A star marks what is adsorbed. Each fragment is alone in its cell on a clean face, where a film that grows is crowded and rough. Energies are electronic, with no zero-point energy unless they say so. The slab is Ru56, with its lowest 28 atoms held, in a cell of 0.93 nm² by 25 Å, with a dipole correction. Its k-mesh is 2×2 shifted for structures and 3×3 for energies, which are extrapolated from a Gaussian smearing of 0.2 eV. Each energy had a search for lower electronic states. rev-vdW-DF2's also tested for a magnet, and the other methods have spin only where it found one. Free molecules and solids were relaxed in rev-vdW-DF2 too, in cells and meshes of their own, and each method has one cutoff for them and the slab. Atoms count as bonded within 1.22 times the sum of their covalent radii plus 0.1 Å, and hollows of different stacking aren't told apart. Wavenumbers are with the slab held still, so by the reduced mass the stretch of a bond to one of its atoms is too low, by up to about half where that atom is much the lighter.", "search": "The learned potential PET-MAD relaxed 112 starts, which were made by docking it at random sites. It then tried 96 changes to the lowest. Another learned potential relaxed 144 more starts. DFT relaxed 5 of the proposed structures.", "known_errors": ["Against 9 binding energies of H, O and small molecules on Ru, Rh and Ir, derived from measurements, the mean absolute error was 0.33 eV (29% of the mean size) in rev-vdW-DF2, 0.49 (43%) in r²SCAN+rVV10, 0.33 (29%) in optB88-vdW and 0.29 (25%) in RPBE. In rev-vdW-DF2, all of them were too strong. RPBE's error is mostly that of NH₃ and two alkanes, which it binds too weakly or not at all. In rev-vdW-DF2, 7 differences between them of over 0.2 eV (0.61 on average) were 25% off, and 100% had the right sign. So rev-vdW-DF2 missed our pass mark (0.2 eV and 25%, with differences under 50% off and 85% right in sign). Trends between faces are barely tested. No measured case had a halogen, a precursor or a large ligand, or was on Mo or a compound.", "A random 75 early fragments were searched again, about three times as hard and from another seed. In rev-vdW-DF2 that found a state over 0.1 eV lower (3% of a mean formation energy) in 6 of them, by at most 0.8 eV. The larger ones among them had had about 50 to 65 starts on PET-MAD, where later ones have 112."], "first_starts_that_became_something_else_on_PET-MAD": {"CH3CH(CH3)C(CH2)CH3* + H*": 3}, "formation_energy_eV": {"reaction": "6 CH4(g) → CH3CH(CH3)C(CH3)CH3* + 5.5 H2(g)", "rev-vdW-DF2": 2.97, "r²SCAN+rVV10": 3.16, "optB88-vdW": 2.99, "RPBE": 5.46, "range": "2.49 eV, 68% of their mean size (0.19 eV without RPBE)", "signs": "agree"}, "in_rev-vdW-DF2": {"bonded": "C to 1 Ru (×2); H to 1 Ru", "bonds_to_the_slab_Å": {"C5–Ru(s)": [2.18], "C10–Ru(s)": [2.38], "H11–Ru(s)": [1.79]}, "own_bonds_Å": {"C1–C5": 1.52, "C5–C6": 1.52, "C5–C10": 1.49, "C10–H11": 1.29, "C10–C12": 1.53, "C10–C16": 1.53}, "bader_charge_e": -0.12, "bader_charges_e": {"C1": -0.01, "C5": -0.1, "C6": 0.01, "C10": -0.04, "C12": 0.01, "C16": 0.02}, "work_function_eV": {"clean": 5.2, "with_it": 4.04}, "d_band_centre_of_the_bonded_atoms_when_clean_eV": -1.37, "largest_move_of_a_slab_atom_Å": 0.22, "wavenumbers_cm-1": "55 61 73 137 162 195 205 244 254 268 311 342 377 402 416 434 550 666 776 856 900 928 945 964 994 1013 1055 1092 1128 1161 1192 1304 1324 1339 1351 1367 1379 1404 1409 1419 1427 1435 1441 1463 1569 2669 2855 2863 2880 2924 2945 2950 2983 2993 2995 3000 3025", "poses_and_their_eV_above_it_on_the_structures_mesh": [["C to 1 Ru (×2); H to 1 Ru", 0.0], ["H to 1 Ru (×2); C to 1 Ru", 0.14], ["H to 1 Ru; C to 1 Ru", 0.16]], "structure_Å": "C1 0.00 0.00 2.64; H2 -0.96 0.50 2.45; H3 0.82 0.56 2.12; H4 0.24 0.15 3.72; C5 -0.06 -1.48 2.29; C6 -1.34 -2.09 2.83; H7 -1.32 -2.10 3.94; H8 -1.51 -3.12 2.49; H9 -2.21 -1.50 2.52; C10 1.20 -2.25 2.46; H11 1.80 -2.42 1.32; C12 1.08 -3.69 2.95; H13 0.79 -3.71 4.01; H14 0.31 -4.27 2.40; H15 2.04 -4.22 2.84; C16 2.36 -1.54 3.17; H17 2.59 -0.56 2.72; H18 3.27 -2.15 3.11; H19 2.10 -1.39 4.23; Ru(s) 0.48 -1.90 0.22"}, "run_times": ["a search for a fragment's poses with the learned potential PET-MAD (75 atoms): 548 s on 16 vCPUs (AMD EPYC).", "relaxations with a learned potential, and not DFT (75 atoms): 15 s on one shared H100.", "rev-vdW-DF2 relaxation of a slab, 6 runs (56 to 75 atoms): 27 to 529 s each on 16 vCPUs (AMD EPYC, Intel Xeon).", "rev-vdW-DF2 single point on a slab, with a search for lower electronic states, 3 runs (56 to 75 atoms): 19 to 541 s each on 16 vCPUs (AMD EPYC, Intel Xeon).", "r²SCAN+rVV10 single point on a slab, with a search for lower electronic states, 2 runs (56 to 75 atoms): 107 to 389 s each on 16 vCPUs (AMD EPYC, Intel Xeon).", "optB88-vdW single point on a slab, with a search for lower electronic states, 2 runs (56 to 75 atoms): 68 to 85 s each on 16 vCPUs (Intel Xeon).", "RPBE single point on a slab, with a search for lower electronic states, 2 runs (56 to 75 atoms): 29 to 31 s each on 16 vCPUs (AMD EPYC).", "rev-vdW-DF2 force constants of an adsorbate by finite differences in the DFT code, 4 runs (75 atoms): 287 to 554 s each on 16 vCPUs (AMD EPYC, Intel Xeon)."]}